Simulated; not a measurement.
{"fragment": "NH3", "formula": "H3N", "covered_by": "N*, 6 in the cell, or 5.9 a nm²", "face": "Ru(0001)", "about": "Part of a network of reactions for the thermal atomic layer deposition of Ru on itself. The slab was cut from the crystal at rev-vdW-DF2's lattice (a = 2.711, c = 4.276 Å), and is 6.4 Å thick, with its lowest 50% of atoms held. In rev-vdW-DF2's tests of this slab with Cl, CO and an adatom, a finer k-mesh than the energies' moved an energy of adsorption by up to 0.01 eV (0.5%), a wider cell (where the site was the same) by 0.01 eV (0.6%), and more held layers by 0.07 eV (3.3%), where the percentages are of those energies' mean size.", "method": "Plane-wave PAW DFT in our DFT code. rev-vdW-DF2 made the structures and vibrations, from starts that learned potentials proposed, and r²SCAN+rVV10, optB88-vdW and RPBE are single points on those structures. optB88-vdW is close kin to rev-vdW-DF2, so their agreement shows little. RPBE has no dispersion, so it binds large fragments too weakly, to the slab and to each other. A star marks what is adsorbed. Energies are electronic, with no zero-point energy unless they say so. PET-MAD ran with D3 dispersion. The slab is Ru64, with its lowest 32 atoms held, in a cell of 1.02 nm² by 22.5 Å, with a dipole correction. Its k-mesh is 2×2 shifted for structures and 3×3 shifted for energies, which are extrapolated from a Gaussian smearing of 0.2 eV. Each energy had a search for lower electronic states. rev-vdW-DF2's also tested for a magnet, and the other methods have spin only where it found one. In a bond or a structure the slab's atoms are marked (s) and the layer's (l), and z is from the slab's highest atom under the layer alone. Atoms count as bonded within 1.22 times the sum of their covalent radii plus 0.1 Å, and hollows of different stacking aren't told apart. Wavenumbers are with the slab held still, so by the reduced mass the stretch of a bond to one of its atoms is too low, by up to about half where that atom is much the lighter. The layer is held still too, so the stretch of a heavy atom's bond to one of its light atoms can be several times too low. The layer's copies are spectators, and whatever the equation names is added to them. Every structure has that same count, which stay whole on the slab but are arranged anew, and its energy is taken against the layer alone, as its own search arranged it, which needn't be the lowest way. What is added can squeeze the spectators into the rest of a small cell, which can cost more than on a wide face at this coverage. Only a metal atom that is added, bare or in a complex, may bond to spectators, and not if one of its ligands is their like. Any other bond to one counts as another species, and so as another step. Whether such a layer would form, or last at a process's temperature, isn't tested here.", "the_layer_alone_in_rev-vdW-DF2": {"copies_by_their_bonds": {"N to 3 Ru": 6}}, "known_errors": ["Against 9 binding energies of H, O and small molecules on Ru, Rh and Ir, derived from measurements, the mean absolute error was 0.33 eV (29% of the mean size) in rev-vdW-DF2, 0.49 (43%) in r²SCAN+rVV10, 0.33 (29%) in optB88-vdW and 0.29 (25%) in RPBE. In rev-vdW-DF2, all of them were too strong. RPBE's error is mostly that of NH₃ and two alkanes, which it binds too weakly or not at all. In rev-vdW-DF2, 7 differences between them of over 0.2 eV (0.61 on average) were 25% off, and 100% had the right sign. So rev-vdW-DF2 missed our pass mark (0.2 eV and 25%, with differences under 50% off and 85% right in sign). Trends between faces are barely tested. No measured case had a halogen, a precursor or a large ligand, or was on Mo or a compound.", "That check is of clean faces. Among spectators only two values were checked, water's binding among O on Ru and CO's barrier to burning among O on Rh (with 0.44 of a layer, against the measured 0.5), and the mean absolute error was 0.18 eV (20% of the mean size) in rev-vdW-DF2, 0.33 (37%) in r²SCAN+rVV10, 0.18 (21%) in optB88-vdW and 0.27 (30%) in RPBE. These are too few for a pass.", "A lower arrangement may exist. A fragment that is no step's reactant has seldom had such a start.", "Of 161 random states and tops on covered faces, a search twice as long from another seed found one lower by over 0.1 eV for 29 (18%), by 1.12 eV at most, and only a higher one for 25. It found one for 1 of the 2 that had none.", "In 14 random cases with no spin in the narrower cells, VASP's r²SCAN+rVV10 gave the saddles' heights over their two ends within 0.008 eV of this program's on average (1.0% of their mean size), and 0.04 eV at worst."], "search": "The learned potential PET-MAD relaxed 56 starts, and then 32 changes to the lowest. Another learned potential relaxed the lowest again. DFT relaxed 4 of the proposed structures.", "reaction": "NH3(g) → NH3*", "its_energy_eV": {"covered": {"rev-vdW-DF2": -1.55, "r²SCAN+rVV10": -1.69, "optB88-vdW": -1.54, "RPBE": -0.92, "range": "0.77 eV, 54% of their mean size (0.15 eV without RPBE)", "signs": "agree"}, "clean": {"rev-vdW-DF2": -1.19, "r²SCAN+rVV10": -1.3, "optB88-vdW": -1.17, "RPBE": -0.64}}, "rise_from_the_clean_face_eV": {"rev-vdW-DF2": -0.36, "r²SCAN+rVV10": -0.38, "optB88-vdW": -0.37, "RPBE": -0.28, "range": "0.10 eV, 29% of their mean size (0.02 eV without RPBE)", "signs": "agree"}, "in_rev-vdW-DF2": {"bonded": "N to 1 Ru", "bonded_on_the_clean_face": "N to 1 Ru", "bonds_to_the_slab_Å": {"N1–Ru(s)": [2.19]}, "own_bonds_Å": {"N1–H2": 1.03, "N1–H3": 1.03, "N1–H4": 1.03}, "bader_charge_e": 0.18, "bader_charges_e": {"N1": -1.02, "H2": 0.4, "H3": 0.4, "H4": 0.4}, "work_function_eV": {"the_layer_alone": 5.84, "with_it": 5.0}, "wavenumbers_cm-1": "144 146 208 361 664 665 1186 1584 1585 3301 3415 3416", "to_the_nearest_spectators_Å": ["H2–N(l) 2.62", "H4–N(l) 2.62", "H3–N(l) 2.62"], "structure_Å": "N1 0.00 0.00 2.09; H2 0.80 -0.53 2.45; H3 -0.86 -0.43 2.45; H4 0.06 0.96 2.45; Ru(s) 0.00 0.00 -0.10; N(l) 2.69 -1.67 1.02; N(l) 0.11 3.16 1.02; N(l) -2.79 -1.48 1.03"}, "run_times": ["a search for a fragment's layers with the learned potential PET-MAD (84 atoms): 798 s on 16 vCPUs (AMD EPYC).", "anneals by molecular dynamics, and relaxations with a learned potential, and not DFT (70 atoms): 89 s on one shared H100.", "relaxations with a learned potential, and not DFT, 2 runs (70 to 74 atoms): 1 s each on one shared H100.", "rev-vdW-DF2 relaxation of a slab in our DFT code, 8 runs (70 to 74 atoms): 25 to 259 s each on 16 vCPUs (AMD EPYC, Intel Xeon).", "rev-vdW-DF2 single point on a slab in our DFT code, with a search for lower electronic states, 3 runs (70 to 74 atoms): 19 to 802 s each on 16 vCPUs (AMD EPYC, Intel Xeon).", "a search for a fragment's poses with the learned potential PET-MAD (68 atoms): 71 s on 16 vCPUs (AMD EPYC).", "a search for a fragment's poses among spectators with the learned potential PET-MAD (74 atoms): 74 s on 16 vCPUs (Intel Xeon).", "r²SCAN+rVV10 single point on a slab in our DFT code, with a search for lower electronic states, 2 runs (70 to 74 atoms): 133 s each on 16 vCPUs (AMD EPYC).", "optB88-vdW single point on a slab in our DFT code, with a search for lower electronic states, 2 runs (70 to 74 atoms): 35 to 63 s each on 16 vCPUs (AMD EPYC, Intel Xeon).", "RPBE single point on a slab in our DFT code, with a search for lower electronic states, 2 runs (70 to 74 atoms): 33 to 50 s each on 16 vCPUs (AMD EPYC).", "rev-vdW-DF2 force constants of an adsorbate by finite differences in our DFT code (74 atoms): 651 s on 16 vCPUs (Intel Xeon)."]}